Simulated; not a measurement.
{"formula": "MgTi5Zn6", "space_group": "Immm", "property": "orbital make-up of the electronic states", "method": {"name": "r²SCAN, with Löwdin's projections of the states", "program": "our DFT code", "known_error": "In our tests on 61 crystals, our DFT code and VASP agreed within 0.05 eV on a centre and 1 point on a share nine times in ten, but another choice of orbitals often changes a share by 10 to 60% of itself, and typically moves a centre by 0.1 eV, or by 0.3 for an early metal's d and 0.7 for a metal's p."}, "notes": ["Our DFT code projects the states on free atoms' orbitals, made orthogonal by Löwdin's method, and our own script averages over energy, so counts and shares are approximate.", "A shell's centre is the mean energy of the middle 80% of its filled states, over all its element's atoms, and its marks are the means around their 10% and 90% points. Its count includes its share of the bonds, so a formally empty shell has one too.", "In our tests against measurement (in arXiv:1505.05245 and arXiv:2007.11150), r²SCAN put the d states of Zn and Cd 1.6 to 3.2 eV too high.", "Energies are from the Fermi level, and states are counted down to −17 eV. A shell may have gaps between its marks, so its centre is a mean and needn't be a level. Weight in a distant band can pull a mark far out, and the centre too.", "Densities of states are of both spins, and are converged to about 5%, except beside narrow peaks and in dips. Those at the Fermi level are averaged over about 0.1 eV, so beside a steep edge they take in its tail.", "The rest of the states lies in shells that aren't named, such as most elements' outer s, or in no orbital, as between the atoms. Most metals' empty p shells aren't projected on, so their neighbours' counts and shares take in part of that weight.", "The remaining notes are on the crystal's structure and ground state.", "r²SCAN can give a metal moments that are too large, or that the real one lacks, and can choose the wrong order."], "caution": "The crystal's structure or ground state is in some doubt; see the notes after the results.", "structure": {"cell": {"a": 4.027, "b": 7.626, "c": 12.185}, "sites": [["Mg", "2a", 0, 0, 0], ["Ti", "2d", 0.5, 0, 0.5], ["Ti", "4i", 0, 0, 0.3367], ["Ti", "4j", 0.5, 0, 0.175], ["Zn", "4h", 0, 0.253, 0.5], ["Zn", "8l", 0, 0.248, 0.1671]], "relaxed_in": "r²SCAN", "starting_structure": "a calculated one from the Alexandria database"}, "values": {"filled_shells": {"Ti 3d": {"electrons_per_atom": 3.2, "centre_eV": -1.4, "lower_mark_eV": -4.2, "upper_mark_eV": -0.3}, "Zn 3d": {"electrons_per_atom": 9.9, "centre_eV": -7.28, "lower_mark_eV": -7.6, "upper_mark_eV": -7.0}}, "states_at_the_fermi_level_per_eV_per_atom": 0.4, "mean_states_per_eV_per_atom_in_ranges_from_the_fermi_level": {"−1.5 to 0 eV": 0.76, "−0.3 to 0 eV": 0.49, "0 to 0.3 eV": 0.34, "0 to 1.5 eV": 0.67}, "shares_at_the_fermi_level_percent": {"Ti 3d": 76, "Zn 3d": 1, "the rest": 22}, "states_at_the_fermi_level_per_eV_per_atom_of_its_element": {"Ti 3d": 0.74, "Zn 3d": 0.011}}, "ground_state": {"method": "r²SCAN", "program": "our DFT code", "energy_above_hull_meV_per_atom": 36, "magnetic_order": "antiferromagnetic"}, "notes_on_the_results": {"notes": ["Within 1.5 eV of the Fermi level the density of states, per eV and atom and averaged over about 0.1 eV, is highest (0.96) at +0.75 eV. Within 1.5 eV of the Fermi level it is lowest (0.33) at +0.20 eV.", "The remaining notes are on the crystal's structure and ground state.", "The crystal's relaxation moved far from the starting structure."]}, "run_times": {"this_property": ["Our DFT code, r²SCAN single point with density of states (24 atoms, 135 k-points, 864-point k-mesh for the density of states, spin-polarised): 1.7 min on 16 vCPUs (AMD EPYC)."]}}